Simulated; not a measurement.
{"formula": "Sc4Co2Ir", "space_group": "R-3m", "property": "magnetic ground state among collinear orders", "method": {"name": "r²SCAN", "program": "dft", "known_error": "On metals of V to Ni other than oxides and halides in our tests, it told rightly whether a magnet has a net moment or is an antiferromagnet in 82 of 96, made strong magnets' net moments 14% too large on average, and gave moments to 13 of 22 that have no magnetic order. Its competing phases and elements may have used any of our builds. Put on one zero, their energies agreed within 0.13 meV per atom in nine of ten, but about one magnetic run in fifty ended in another state."}, "notes": ["The moments are spins alone, and a site's is that within a sphere whose radius is about 0.4 of its atom's shortest bond.", "The values with spin–orbit coupling rest on a further run, with no atom moved and the spins started along c. All the others leave it out.", "r²SCAN puts the magnetic metals Cr, Fe and Co too low in energy beside many of their compounds, so one that has been made can seem unstable, most of all where that element is among its competing phases.", "Plain r²SCAN's moments in the antiferromagnetic metals that we tested were about right where the measured ones are large, but 1 to 2 μB too high where those are about 2 μB or less. Plain r²SCAN also gives moments, small or large, to many metals that have no magnetic order."], "caution": "Some of these results are doubtful; see the notes after them.", "structure": {"cell": {"a": 4.454, "c": 21.636}, "sites": [["Sc", "6c", 0, 0, 0.1269], ["Sc", "6c", 0, 0, 0.3785], ["Co", "6c", 0, 0, 0.2533], ["Ir", "3a", 0, 0, 0]], "relaxed_in": "r²SCAN", "starting_structure": "a calculated one from the Alexandria database"}, "values": {"magnetic_order": "antiferromagnetic", "kind_of_order_is_decided_in_this_method": true, "net_moment_μB_per_formula_unit": 0.0, "site_moments_μB": {"Co": [1.03, -1.03], "Ir": [0.09, -0.09]}, "with_spin_orbit": {"sizes_of_spin_moments_μB": {"Co": 1.02}}, "without_it_on_the_same_k_points": {"sizes_of_spin_moments_μB": {"Co": 1.02}}, "list_of_orders": [{"order": "the ground state's order (spins opposed in 2/3 of the Co–Co pairs at 4.28 Å and 2/3 at 4.52 Å)", "energy_meV_per_magnetic_atom": -46}, {"order": "spins opposed in 2/3 of the Co–Co pairs at 4.28 Å and 1/3 at 4.52 Å", "energy_meV_per_magnetic_atom": -24}, {"order": "spins opposed in none of the Co–Co pairs at 4.28 Å and all at 4.52 Å (0.7 μB on Co)", "energy_meV_per_magnetic_atom": -8.5}, {"order": "spins opposed in all of the Co–Co pairs at 4.28 Å and all at 4.52 Å (0.4 μB on Co)", "energy_meV_per_magnetic_atom": -0.7}, {"order": "no moments", "energy_meV_per_magnetic_atom": 0}]}, "ground_state": {"method": "r²SCAN", "program": "dft", "energy_above_hull_meV_per_atom": 138}, "notes_on_the_results": {"notes": ["By their coarse meshes of k-points, the list's energies can be several meV off.", "Spins are opposed in 2/3 of the Co–Co pairs at 4.31 Å and in 2/3 at 4.45 Å. The spins form alternating (110) layers, 2.2 Å apart. Only some starts reach its moments, and DFT often gives such a metal moments that the real one lacks, so this one's may not be real.", "This is the lowest state found from 11 collinear starts. The list's distances and energies, per Co, are from rougher runs with fewer k-points, on the structure relaxed from parallel spins. With the two compared states relaxed and with the full k-points, this state lies 56 meV per Co below the state without moments. The list leaves out further states, from −0.4 up.", "In its magnetic order, a distortion strains the crystal by up to 0.6% and shifts atoms by up to 0.01 Å, which is averaged out in the structure that is given."]}}